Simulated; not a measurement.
{"formula": "Ca2SnTe4", "space_group": "Pnma", "property": "relaxed structure and formation energy", "method": {"name": "r²SCAN+rVV10", "program": "dft"}, "notes": ["A learned potential took the relaxation's first steps, and DFT finished it. No distortion of lower symmetry was looked for, except any that an order of spins or orbitals brings, so the crystal may be unstable against one.", "The values with spin–orbit coupling rest on a further run, with no atom moved. All the others leave it out.", "The hull is built from a list of measured and predicted phases of these elements, in the same method. Most of those were relaxed by a learned potential and then loosely by DFT, which in a few left the potential's cell as it was.", "A label such as Ca1 counts that element's sites, in the structure's order.", "The formation energy is relative to fcc Ca, grey Sn and trigonal Te.", "Our list of phases has no other structure of this formula, so none was compared.", "Without spin–orbit coupling, a narrow gap in r²SCAN+rVV10 of a compound of Sb, Te, Hg or Tl can be too wide as well as too narrow.", "With spin–orbit coupling a gap in r²SCAN+rVV10 is usually too narrow, so it needn't be nearer the real one than the gap without."], "caution": "Some of these results are doubtful; see the notes after them.", "structure": {"cell": {"a": 15.521, "b": 9.131, "c": 7.354}, "sites": [["Ca", "4a", 0, 0, 0], ["Ca", "4c", 0.2314, 0.25, 0.4876], ["Sn", "4c", 0.4104, 0.25, 0.902], ["Te", "4c", 0.0734, 0.25, 0.75], ["Te", "4c", 0.4079, 0.25, 0.2726], ["Te", "8d", 0.1721, 0.5157, 0.2381]], "relaxed_in": "r²SCAN+rVV10", "before_relaxation": {"source": "a guess, made by putting other elements into another crystal's structure, and relaxing or resizing it with learned potentials", "space_group": "Pnma", "cell": {"a": 15.638, "b": 9.225, "c": 7.36}, "sites": [["Ca", "4a", 0, 0, 0], ["Ca", "4c", 0.2283, 0.25, 0.4874], ["Sn", "4c", 0.4073, 0.25, 0.9056], ["Te", "4c", 0.0695, 0.25, 0.7471], ["Te", "4c", 0.4062, 0.25, 0.2775], ["Te", "8d", 0.1737, 0.5179, 0.2383]]}}, "values": {"formation_energy_eV_per_atom": -1.123, "energy_above_hull_meV_per_atom": 62, "cohesive_energy_eV_per_atom": 3.68, "band_gap_eV": 1.16, "gap_is_direct": false, "least_direct_gap_eV": 1.22, "density_g_per_cm3": 4.52, "volume_Å3_per_atom": 37.22, "magnetic_order": "none", "formation_energy_with_spin_orbit_eV_per_atom": -1.117, "band_gap_with_spin_orbit_eV": 0.91, "least_direct_gap_with_spin_orbit_eV": 0.97, "dimensions_of_bonding": 3, "is_polar": false, "nearest_neighbours_Å": {"Sn–Te": 2.73, "Ca–Te": 3.12}, "neighbours": {"Ca1": "6 Te (2 at 3.14, 2 at 3.17 and 2 at 3.20 Å) [CaTe₆ octahedron, angles 83 to 97°]", "Ca2": "6 Te at 3.12 to 3.20 Å [CaTe₆ octahedron, angles 83 to 100°]", "Sn": "4 Te (1 at 2.73 and 3 at 2.77 Å) [SnTe₄ tetrahedron, angles 101 to 115°]", "Te1": "1 Sn at 2.77 Å and 3 Ca (1 at 3.12 and 2 at 3.14 Å)", "Te2": "1 Sn at 2.73 Å and 3 Ca (1 at 3.16 and 2 at 3.17 Å)", "Te3": "1 Sn at 2.77 Å and 3 Ca (1 at 3.18 and 2 at 3.20 Å)"}, "shortest_distances_of_other_pairs_Å": {"Ca–Sn": 3.99}, "lowest_mixture_of_other_formulas": [{"formula": "CaTe", "space_group": "Fm-3m", "share_of_atoms": 0.571, "formation_energy_eV_per_atom": -1.927, "structure_is_from": "the Materials Project"}, {"formula": "Sn3Te4", "space_group": "R-3m", "share_of_atoms": 0.333, "formation_energy_eV_per_atom": -0.252, "structure_is_from": "Alexandria"}, {"formula": "Te", "share_of_atoms": 0.095}], "energy_above_that_mixture_meV_per_atom": 62}, "notes_on_the_results": {"notes": ["Through its 6 Te, Ca1 shares edges with 4 Ca and 2 Sn, and corners with 4 Ca (Ca–Te–Ca 122 to 130°) and 2 Sn. Through its 6 Te, Ca2 shares edges with 2 Ca and 1 Sn, and corners with 8 Ca (Ca–Te–Ca 122 to 135°) and 4 Sn. Through its 4 Te, Sn shares edges with 3 Ca, and corners with 6 Ca.", "The relaxed crystal is itself among the listed phases, one built by analogy with a form of Ca₂SnS₄.", "No moments survive from a start with parallel spins.", "The band gap is indirect, from Γ to a point near k = (0, 0, 0.33). At their nearest, the two edges' k-points lie 0.28 Å⁻¹ apart. The least direct gap lies at Γ. Here k is in the reciprocal axes of the conventional cell.", "Its band edges weren't searched for again with spin–orbit coupling, so its gap with that may be too wide."], "on_the_method": {"known_error": "On compounds with a large volume per atom in our tests, it missed measured formation enthalpies by 0.06 eV per atom and volumes by 1.7% on average. Its competing phases and elements may have used any of our builds. Put on one zero, their energies agreed within 0.13 meV per atom in nine of ten, but about one magnetic run in fifty ended in another state."}}, "run_times": {"relaxation_and_ground_state": ["The learned potential PET-MAD, first guess at the structure, which DFT may not use (28 atoms): 9 s on 4 vCPUs (AMD EPYC).", "r²SCAN+rVV10 single point (28 atoms, 12 k-points, spin-polarised): 23 s on 16 vCPUs (Intel Xeon).", "r²SCAN+rVV10 single point (28 atoms, 8 k-points): 31 s on 4 vCPUs (Intel Xeon).", "r²SCAN+rVV10 relaxation, 2 runs (28 atoms): 38 s (12 k-points, 6 steps) and 40 s (40 k-points, 2 steps) on 16 vCPUs (Intel Xeon).", "r²SCAN+rVV10 single point with band energies, 3 runs (28 atoms, 12 k-points): from 21 s (bands at 7 k-points) to 44 s (bands at 29 k-points) on 16 vCPUs (Intel Xeon), summing to 96 s.", "r²SCAN+rVV10+SOC single point with band energies (28 atoms, 8 k-points, bands at 12 k-points): 74 s on 16 vCPUs (Intel Xeon).", "Together these used 75 vCPU-minutes."]}}